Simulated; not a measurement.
{"formula": "Cu6InGe", "space_group": "Pmm2", "property": "optical response and colour of a metal", "method": {"name": "r²SCAN", "program": "dft", "known_error": "In our tests on 21 metals, its reflectance near 633 nm missed the measured one by 4 percentage points in the median, but by 19 to 28 in copper, TiN and AuAl₂, and in an earlier test by 38 in VN."}, "notes": ["The spectrum is that of independent particles, without local fields or spin–orbit coupling. The free electrons' damping isn't calculated, but taken as 0.1 eV. The transitions between bands are smeared by 0.1 eV, and their lifetimes, which would smooth peaks and dips, are left out.", "A reflectance is a flat surface's at normal incidence, and the colour is that of its mirror reflection in daylight. They and ε are means over polarisations. The film is free-standing and has that mean ε, and the sunlight is AM1.5G. The sphere is far smaller than the wavelength, and a value for a range is a mean over photon energy. The dip is the lowest clear local minimum from 390 to 750 nm, and its place is only rough.", "r²SCAN puts the filled d bands of Cu too high, so any transitions from them begin too low, in a true metal by some tenths of an eV.", "The lowest plasmon is taken as the first energy at which ε₁ rises through zero with an ε₂ under 2, or under 5 if that zero is sharp. The strongest peak of energy loss can lie far higher. Over 8 eV ε₁ often grazes zero, so the plasmon can be many eV wide, and another zero could have counted. Its energy hasn't been tested against measurement."], "values": {"unscreened_plasma_energy_of_free_electrons_eV": 7.25, "least_unscreened_plasma_energy_over_polarisations_eV": 6.79, "polarisation_of_plasmon_and_onset": "along a", "lowest_plasmon_eV": 14.14, "interband_onset_eV": null, "reflectance_percent": {"450 nm": 58, "550 nm": 49, "633 nm": 59, "650 nm": 65}, "permittivity_at_633_nm": {"ε1": -5.7, "ε2": 8.1}, "dip_in_reflectance": {"wavelength_nm": 580, "reflectance_percent": 45}, "interband_ε2": {"0.5 eV": 80, "0.75 eV": 41, "1 eV": 26, "1.25 eV": 13, "1.5 eV": 8.2, "2 eV": 7.9, "3 eV": 11, "5 eV": 6.9}, "plasmonic_quality_−ε1/ε2_at_633_nm": 0.7, "colour_CIELAB": {"L*": 77, "a*": 2, "b*": -7, "C*": 7}, "sunlight_absorbed_by_an_opaque_piece_percent": 27, "daylight_through_a_10_nm_film_percent": 32, "width_of_hyperbolic_range_eV": 0.0, "absorption_of_a_small_sphere_in_water_um2_per_um3": {"400 to 700 nm": 20, "700 to 1350 nm": 2.9}, "mean_interband_ε2_from_800_to_2500_nm": 28}, "structure": {"cell": {"a": 4.227, "b": 5.425, "c": 4.572}, "sites": [["Cu", "1a", 0, 0, 0], ["Cu", "1d", 0.5, 0.5, 0.3706], ["Cu", "2g", 0, 0.2359, 0.4995], ["Cu", "2h", 0.5, 0.2346, 0.8287], ["In", "1b", 0, 0.5, 0.994], ["Ge", "1c", 0.5, 0, 0.3295]], "relaxed_in": "r²SCAN", "starting_structure": "a calculated one from the Alexandria database"}, "ground_state": {"method": "r²SCAN", "program": "dft", "energy_above_hull_meV_per_atom": 30, "magnetic_order": "none"}, "notes_on_the_results": {"notes": ["The free electrons' plasma energy is 7.25 eV (7.9 along a, 6.8 along b and 7.0 along c). The plasmon is given for light polarised along a, where the crystal conducts best. With the transitions between bands, the lowest plasmon lies at 14.14 eV, where that polarisation's ε₁ rises through zero and ε₂, with the free electrons' part, is 1.1.", "Up to 8 eV, the mean ε₂ of the transitions between bands has a local peak of 18 at 2.4 eV. For light polarised along a, the ε₂ of the transitions between bands is already over 1 at 0.3 eV, the lowest energy that is looked at, so no onset is given. A clear window, in which it stays under 1 just above the plasmon, is looked for only where the plasmon lies under 5 eV.", "At 633 nm, depending on the polarisation, it reflects 56% along a, 63% along b and 57% along c, a contrast of 7 points.", "Between 0.5 and 5 eV, a small sphere of it in water absorbs with its most prominent peak at 2.00 eV, where its cross-section for each volume is 26 μm² per μm³ and ε is −4.3 + 6.0i. By 5 eV that cross-section has risen further, to 75. The sphere's plasmon needs ε₁ near −3.5 and a small ε₂.", "From 2.12 eV to 2.34 eV, ε₁ is negative for one polarisation and positive for another. But to count as hyperbolic it has to be larger in size than ε₂ in both, and no such range is 0.05 eV wide. Within that stretch it comes nearest at 2.15 eV, where ε is −1.5 + 13i along a, 1.1 + 9.9i along b and −0.89 + 13i along c."]}, "run_times": {"this_property": ["r²SCAN single point with independent-particle optics (8 atoms, 560 k-points, 280-point k-mesh for the optics, 106 bands, k·p interpolation between the k-points): 93 s on 4 vCPUs (AMD EPYC)."]}}